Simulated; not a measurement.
{"property": "hyperfine couplings of a paramagnetic defect, as ESR and ENDOR would see them", "host": "wurtzite ZnO", "formula": "ZnO", "defect": "Sb on a site of Zn", "symbol": "Sb_Zn", "charge": 2, "spin_S": "1/2", "method": "Every coupling is calculated by DFT, and not measured, in the plane-wave PAW program VASP 6.6.1 (a patched build), with the tensors as in Szász, Hornos, Marsman and Gali (Phys. Rev. B 88, 075202). Each is under its method's name: the screened hybrid HSE06; DD-PBE0, an unscreened hybrid with a share of 1/ε∞ = 0.229 of exact exchange (with ε∞ from r²SCAN in our DFT code); the meta-GGA r²SCAN; or the GGA PBEsol. With less exact exchange a trapped carrier tends to spread further. The cell has 140 sites, on r²SCAN's lattice from our DFT code, with one mean-value k-point, a cutoff of 400 eV and the PAW files O, Sb_d_GW and Zn_GW. The starting structure and the spin came from an earlier search over sites, shapes and spins, in r²SCAN and HSE06 in our DFT code. HSE06 relaxed it at that spin, aiming at forces under 0.05 eV/Å. Each method was then made self-consistent at that one structure and spin, from HSE06's orbitals. To show the one k-point's error, which is probably smaller in the hybrids, PBEsol was also run on a 2×2×2 Monkhorst–Pack mesh. The contact term includes VASP's perturbative term for the core's polarisation at O, which VASP finds with a GGA's potential in every method. It leaves out the frozen core's polarisation at Sb and Zn. The calculation is scalar-relativistic, with no spin–orbit coupling, and so has no g shift and no orbital term. It has no vibrations either. Nuclear spins, moments and abundances are from EasySpin's table, after Stone (IAEA INDC(NDS)-0658 and 0650). For Zn the quadrupole moment is from Stone's later table (INDC(NDS)-0833).", "lab_check": "For nuclei other than transition-metal guests' own, the method passed its check against 73 measured couplings of 45 centres: HSE06's median error in a coupling's size was 7%, with 65 within 30%. DD-PBE0's was 7%, r²SCAN's 10% and PBEsol's 19%. HSE06's median error in 16 measured quadrupole couplings' sizes was 8%, and 58 of 71 centres had the point group of their source's model. Signs weren't checked, and many of the measured values were read from abstracts or from others' tables. Another 8 measured centres have no finished calculation.", "known_error": "In tests in HSE06 on a few centres, the largest coupling of the atom with the most spin changed by up to 7% in a cell twice as large (5 centres, in SiC, AlN, Si₃N₄ and HfO₂), by up to 3% with a higher cutoff and finer grids (9 centres), and by under 1% when relaxed further (10). In the first two of those tests, weaker couplings changed by up to 11% and 6%. All of those were at the Γ point. For five more centres in smaller cells of InGaZnO₄, In₂O₃ and ZnO, three of them at a mean-value point, the higher cutoff and finer grids changed none by over 4%. In narrower gaps the spin reaches further, and the errors are larger: for Se⁺ in Si, in PBEsol, 512 sites on a mesh changed the nearest Si's coupling by about 20%, and a weaker one by over a factor of two. Each PAW file was tested on a few small radicals or free ions, against all-electron X2C in PySCF in the same functional, with the coupling's operator by our own code. Each isotope below has VASP's error in a for the worst test with s-like spin, and for the worst with pure p or d spin, whose a comes from polarisation alone, where there was such a test. Those errors are percentages of the all-electron HSE06 value, and a positive one lies on the side away from zero. With p or d spin, much of r²SCAN's and PBEsol's difference from HSE06 in a is this error in the core's treatment, so b and the atoms' spins compare the functionals more fairly. The field gradients weren't tested in that way. Quadrupole couplings of B, Zn, Ga, Ge and In may be somewhat off. Searching 47 defects again, with three times the random moves, found a state that was over 0.1 eV lower at 5 of their 154 stable charges (3%), all in oxides.", "definitions": "Couplings are for H = S·A·I, with the state's whole spin S, and include the sign of the isotope's magnetic moment. The isotropic part a is the contact term. The axial part b is half of the dipolar principal value of largest size, so an axial tensor has a + 2b along its axis and a − b across it. At g = 2, 28.0 MHz splits a line by 1 mT. Vzz is the electric field gradient's principal value of largest size, and η is |Vxx − Vyy|/|Vzz|. In the methods other than HSE06, b and Vzz are from the principal values whose axes lie nearest to HSE06's. An atom's spin is the net spin, in electrons, of all the space that is nearer to it than to any other atom, so a vacancy's is shared among its neighbours. The parts by angular momentum are those within its PAW sphere, which misses much of a diffuse orbital and can take in some of a neighbour's. Places are in Å from the defect's middle. They and the axes are in the Cartesian frame of the primitive cell below. A small v is a vacancy.", "notes": ["In the search this charge was never the lowest, at any Fermi level in the gap, so it would be seen only out of equilibrium, as after light or irradiation."], "structure_in_HSE06": {"in_words": "One Sb lies on a 4-fold site of Zn, with 4 O at 1.99 Å.", "atoms_as_element_x_y_z_spin": ["Sb 0.00 0.00 0.00 0.23", "O -1.64 0.96 -0.58 0.15", "O 1.64 0.96 -0.58 0.15", "O 0.00 0.01 1.99 0.12", "O 0.00 -1.90 -0.59 0.15"]}, "spin_on_all_atoms_by_element": {"HSE06": {"O": 0.71, "Sb": 0.23, "Zn": 0.06}, "DD-PBE0": {"O": 0.71, "Sb": 0.23, "Zn": 0.06}, "r²SCAN": {"O": 0.71, "Sb": 0.22, "Zn": 0.07}, "PBEsol": {"O": 0.71, "Sb": 0.19, "Zn": 0.1}, "PBEsol on the mesh": {"O": 0.71, "Sb": 0.19, "Zn": 0.1}}, "isotopes": {"¹²¹Sb": {"I": "5/2", "γ/2π_MHz/T": 10.255, "Q_barn": -0.543, "natural_abundance_percent": 57.21, "tests_on_radicals": {"with s-like spin": {"all_electron_a_in_HSE06_MHz": 2781, "VASP's_error_percent": {"HSE06": 3, "r²SCAN": -2, "PBEsol": 7}}, "with pure p spin": {"all_electron_a_in_HSE06_MHz": -213, "VASP's_error_percent": {"HSE06": 0, "r²SCAN": 128, "PBEsol": -37}}, "VASP's_error_in_b_in_HSE06_percent": 0}}, "¹⁷O": {"I": "5/2", "γ/2π_MHz/T": -5.774, "Q_barn": -0.0256, "natural_abundance_percent": 0.038, "tests_on_radicals": {"with s-like spin": {"all_electron_a_in_HSE06_MHz": -275, "VASP's_error_percent": {"HSE06": 3, "r²SCAN": 15, "PBEsol": 6}}, "with pure p spin": {"all_electron_a_in_HSE06_MHz": -58.8, "VASP's_error_percent": {"HSE06": 5, "r²SCAN": 69, "PBEsol": 19}}, "VASP's_error_in_b_in_HSE06_percent": 2}}, "⁶⁷Zn": {"I": "5/2", "γ/2π_MHz/T": 2.669, "Q_barn": 0.122, "natural_abundance_percent": 4.1, "tests_on_radicals": {"with s-like spin": {"all_electron_a_in_HSE06_MHz": 577, "VASP's_error_percent": {"HSE06": -2, "r²SCAN": -1, "PBEsol": 0}}, "VASP's_error_in_b_in_HSE06_percent": 3}}}, "about_the_shells": "No symmetry was imposed on the runs. The approximate point group has those of the crystal's operations that keep the nearby atoms within 0.07 Å (0.2 Å in a flexible network, if its bonds match), and the main spins and their couplings within 15%, in HSE06 or on a mesh if one was run. Spins and tensors are averaged over it, since the supercell and its k-point often have less symmetry than the defect. Where they split like nuclei by more than that, the group found is too low. A shell is the nuclei of one element that lie about as far from the defect's middle and whose principal values match within about 5% of the largest, by symmetry or by chance. Its values are their mean, and its place, neighbours and axis are those of one of them. Only the defect's own atoms, those with the most spin and the most strongly coupled are given, and none that lies nearly as close to the defect's image in the next cell. The values are for one frozen structure, whose spin can be gathered on fewer atoms than ESR finds. A real centre that hops or tunnels between like distortions shows their average, and one on another of the host's sites may differ.", "approximate_point_group": "C3v", "shells": [{"nucleus": "¹²¹Sb", "count": 1, "role": "the defect's own and the one with the most spin in HSE06", "place_Å": "0.00 0.00 0.00", "neighbours": "4 O at 1.99 Å", "spin_on_each_atom": {"HSE06": 0.23, "DD-PBE0": 0.227, "r²SCAN": 0.216, "PBEsol": 0.19, "PBEsol on the mesh": 0.189}, "spin_in_its_sphere_in_HSE06": {"s": 0.233, "p": -0.038, "d": -0.002, "f": 0.035}, "isotropic_a_MHz": {"HSE06": 10831, "DD-PBE0": 10687, "r²SCAN": 10046, "PBEsol": 8197, "PBEsol on the mesh": 8129}, "axial_b_MHz": {"HSE06": 7.03, "DD-PBE0": 6.7, "r²SCAN": 5.49, "PBEsol": 2.84, "PBEsol on the mesh": 2.86}, "principal_values_in_HSE06_MHz": [10845, 10824, 10824], "quadrupole_coupling_eQVzz/h_MHz": {"HSE06": -30.8, "DD-PBE0": -30.6, "r²SCAN": -27.8, "PBEsol": -26.0, "PBEsol on the mesh": -26.1}, "η_in_HSE06": 0.0}, {"nucleus": "¹⁷O", "count": 3, "place_Å": "0.00 -1.90 -0.59", "from_the_nearest_atom_with_the_most_spin_Å": 1.99, "neighbours": "1 Sb at 1.99 Å and 3 Zn at 2.08 to 2.10 Å", "spin_on_each_atom": {"HSE06": 0.15, "DD-PBE0": 0.149, "r²SCAN": 0.138, "PBEsol": 0.125, "PBEsol on the mesh": 0.124}, "spin_in_its_sphere_in_HSE06": {"s": 0.015, "p": 0.118}, "isotropic_a_MHz": {"HSE06": -130, "DD-PBE0": -128, "r²SCAN": -121, "PBEsol": -93.9, "PBEsol on the mesh": -93.4}, "core's_part_of_a_in_HSE06_MHz": 18.4, "axial_b_MHz": {"HSE06": -25.3, "DD-PBE0": -25.1, "r²SCAN": -22.6, "PBEsol": -19.6, "PBEsol on the mesh": -19.4}, "principal_values_in_HSE06_MHz": [-180, -105, -104], "axis_of_b_in_HSE06": "0.00 0.95 0.30", "quadrupole_coupling_eQVzz/h_MHz": {"HSE06": -3.83, "DD-PBE0": -3.81, "r²SCAN": -3.76, "PBEsol": -3.68, "PBEsol on the mesh": -3.71}, "η_in_HSE06": 0.14}, {"nucleus": "¹⁷O", "count": 1, "place_Å": "0.00 0.01 1.99", "from_the_nearest_atom_with_the_most_spin_Å": 1.99, "neighbours": "1 Sb at 1.99 Å and 3 Zn at 2.09 Å", "spin_on_each_atom": {"HSE06": 0.123, "DD-PBE0": 0.122, "r²SCAN": 0.114, "PBEsol": 0.105, "PBEsol on the mesh": 0.104}, "spin_in_its_sphere_in_HSE06": {"s": 0.013, "p": 0.094}, "isotropic_a_MHz": {"HSE06": -115, "DD-PBE0": -113, "r²SCAN": -107, "PBEsol": -86.1, "PBEsol on the mesh": -85.2}, "core's_part_of_a_in_HSE06_MHz": 14.4, "axial_b_MHz": {"HSE06": -20.6, "DD-PBE0": -20.5, "r²SCAN": -18.5, "PBEsol": -16.2, "PBEsol on the mesh": -16.0}, "principal_values_in_HSE06_MHz": [-156, -94.1, -94.1], "axis_of_b_in_HSE06": "0.00 0.00 1.00", "quadrupole_coupling_eQVzz/h_MHz": {"HSE06": -3.93, "DD-PBE0": -3.91, "r²SCAN": -3.85, "PBEsol": -3.77, "PBEsol on the mesh": -3.8}, "η_in_HSE06": 0.0}, {"nucleus": "¹⁷O", "count": 1, "place_Å": "0.00 0.01 -3.11", "from_the_nearest_atom_with_the_most_spin_Å": 3.11, "neighbours": "4 Zn at 1.97 to 2.05 Å", "spin_on_each_atom": {"HSE06": 0.017, "DD-PBE0": 0.017, "r²SCAN": 0.018, "PBEsol": 0.02, "PBEsol on the mesh": 0.02}, "spin_in_its_sphere_in_HSE06": {"s": 0.001, "p": 0.011}, "isotropic_a_MHz": {"HSE06": -11.7, "DD-PBE0": -11.7, "r²SCAN": -11.7, "PBEsol": -9.13, "PBEsol on the mesh": -9.24}, "core's_part_of_a_in_HSE06_MHz": 1.77, "axial_b_MHz": {"HSE06": -2.57, "DD-PBE0": -2.62, "r²SCAN": -2.84, "PBEsol": -2.92, "PBEsol on the mesh": -2.91}, "principal_values_in_HSE06_MHz": [-16.9, -9.18, -9.18], "axis_of_b_in_HSE06": "0.00 0.00 1.00", "quadrupole_coupling_eQVzz/h_MHz": {"HSE06": 0.37, "DD-PBE0": 0.38, "r²SCAN": 0.38, "PBEsol": 0.37, "PBEsol on the mesh": 0.35}, "η_in_HSE06": 0.0}, {"nucleus": "⁶⁷Zn", "count": 6, "place_Å": "1.71 -2.88 0.07", "from_the_nearest_atom_with_the_most_spin_Å": 3.35, "neighbours": "4 O at 1.93 to 2.08 Å", "spin_on_each_atom": {"HSE06": 0.005, "DD-PBE0": 0.005, "r²SCAN": 0.004, "PBEsol": 0.005, "PBEsol on the mesh": 0.005}, "spin_in_its_sphere_in_HSE06": {"p": 0.001, "d": 0.001}, "isotropic_a_MHz": {"HSE06": 2.2, "DD-PBE0": 2.24, "r²SCAN": 1.97, "PBEsol": 2.11, "PBEsol on the mesh": 2.4}, "axial_b_MHz": {"HSE06": 0.38, "DD-PBE0": 0.38, "r²SCAN": 0.4, "PBEsol": 0.42, "PBEsol on the mesh": 0.42}, "principal_values_in_HSE06_MHz": [2.96, 1.85, 1.79], "axis_of_b_in_HSE06": "0.86 -0.36 0.36", "quadrupole_coupling_eQVzz/h_MHz": {"HSE06": 18.1, "DD-PBE0": 18.1, "r²SCAN": 17.7, "PBEsol": 17.7, "PBEsol on the mesh": 17.7}, "η_in_HSE06": 0.28}, {"nucleus": "⁶⁷Zn", "count": 1, "place_Å": "0.00 0.01 -5.16", "from_the_nearest_atom_with_the_most_spin_Å": 5.16, "neighbours": "4 O at 1.96 to 2.05 Å", "spin_on_each_atom": {"HSE06": 0.002, "DD-PBE0": 0.002, "r²SCAN": 0.003, "PBEsol": 0.003, "PBEsol on the mesh": 0.003}, "spin_in_its_sphere_in_HSE06": {"s": 0.001, "p": 0.001}, "isotropic_a_MHz": {"HSE06": 2.23, "DD-PBE0": 2.27, "r²SCAN": 2.46, "PBEsol": 2.58, "PBEsol on the mesh": 2.67}, "axial_b_MHz": {"HSE06": 0.23, "DD-PBE0": 0.23, "r²SCAN": 0.3, "PBEsol": 0.35, "PBEsol on the mesh": 0.35}, "principal_values_in_HSE06_MHz": [2.68, 2.0, 2.0], "axis_of_b_in_HSE06": "0.00 0.00 1.00", "quadrupole_coupling_eQVzz/h_MHz": {"HSE06": 10.3, "DD-PBE0": 10.3, "r²SCAN": 10.1, "PBEsol": 10.2, "PBEsol on the mesh": 10.2}, "η_in_HSE06": 0.0}, {"nucleus": "⁶⁷Zn", "count": 3, "place_Å": "0.00 -1.96 2.72", "from_the_nearest_atom_with_the_most_spin_Å": 3.35, "neighbours": "4 O at 1.93 to 2.09 Å", "spin_on_each_atom": {"HSE06": 0.003, "DD-PBE0": 0.003, "r²SCAN": 0.003, "PBEsol": 0.004, "PBEsol on the mesh": 0.004}, "spin_in_its_sphere_in_HSE06": {"p": 0.001}, "isotropic_a_MHz": {"HSE06": 0.87, "DD-PBE0": 0.89, "r²SCAN": 0.81, "PBEsol": 1.02, "PBEsol on the mesh": 1.17}, "axial_b_MHz": {"HSE06": 0.32, "DD-PBE0": 0.32, "r²SCAN": 0.34, "PBEsol": 0.37, "PBEsol on the mesh": 0.36}, "principal_values_in_HSE06_MHz": [1.5, 0.63, 0.48], "axis_of_b_in_HSE06": "0.00 0.99 -0.15", "quadrupole_coupling_eQVzz/h_MHz": {"HSE06": 18.7, "DD-PBE0": 18.7, "r²SCAN": 18.3, "PBEsol": 18.2, "PBEsol on the mesh": 18.2}, "η_in_HSE06": 0.07}, {"nucleus": "⁶⁷Zn", "count": 3, "place_Å": "-1.66 0.97 -2.69", "from_the_nearest_atom_with_the_most_spin_Å": 3.31, "neighbours": "4 O at 1.93 to 2.11 Å", "spin_on_each_atom": {"HSE06": 0.003, "DD-PBE0": 0.003, "r²SCAN": 0.003, "PBEsol": 0.004, "PBEsol on the mesh": 0.004}, "spin_in_its_sphere_in_HSE06": {"d": 0.001}, "isotropic_a_MHz": {"HSE06": -0.47, "DD-PBE0": -0.44, "r²SCAN": -0.65, "PBEsol": -0.21, "PBEsol on the mesh": -0.13}, "axial_b_MHz": {"HSE06": 0.31, "DD-PBE0": 0.32, "r²SCAN": 0.36, "PBEsol": 0.4, "PBEsol on the mesh": 0.39}, "principal_values_in_HSE06_MHz": [-0.79, -0.78, 0.14], "axis_of_b_in_HSE06": "-0.21 0.12 0.97", "quadrupole_coupling_eQVzz/h_MHz": {"HSE06": 21.3, "DD-PBE0": 21.3, "r²SCAN": 20.9, "PBEsol": 20.7, "PBEsol on the mesh": 20.8}, "η_in_HSE06": 0.35}], "agreement_between_methods": {"about": "Each is against HSE06. The overlap is 1 − Σ|s − s′|/Σ(|s| + |s′|) over all atoms, and is 1 where their spins are the same. The counts and the mean are over the shells above that have a principal value of 5 MHz or more in HSE06, and the mean is of the changes' sizes, in the principal value whose axis lies nearest to that of HSE06's largest. DD-PBE0 has nearly HSE06's share of exact exchange in this host, so their agreement is little test.", "DD-PBE0": {"overlap_of_the_atoms'_spins": 0.99, "shells_with_the_same_sign_of_a": "4 of 4", "same_strongest_shell": true, "mean_change_in_the_largest_principal_value_percent": 1}, "r²SCAN": {"overlap_of_the_atoms'_spins": 0.94, "shells_with_the_same_sign_of_a": "4 of 4", "same_strongest_shell": true, "mean_change_in_the_largest_principal_value_percent": 6}, "PBEsol": {"overlap_of_the_atoms'_spins": 0.87, "shells_with_the_same_sign_of_a": "4 of 4", "same_strongest_shell": true, "mean_change_in_the_largest_principal_value_percent": 21}}, "host_crystal": {"space_group": "P6_3mc", "primitive_cell_Å": ["3.2354 0.0000 0.0000", "-1.6177 2.8020 0.0000", "0.0000 0.0000 5.2115"], "supercell_matrix": [[2, 4, -1], [1, -3, -1], [-4, -3, -1]], "nearest_image_Å": 12.4}, "run_times": ["a rough start in PBEsol or PBEsol+U, an HSE06 relaxation, and the couplings in HSE06 and then in the three other methods, and in PBEsol on a mesh, in VASP (140 atoms): 9,165 s on 32 vCPUs (Intel Xeon)."]}